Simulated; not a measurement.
{"material": "amorphous AlSmO₃ on InAs", "family": "amorphous insulators on silicon, germanium and other cubic channels", "design": {"channel": "InAs", "host": "Sm", "guest": "Al", "share": 0.5, "nitrogen": 0}, "what": "one periodic stack of amorphous AlSmO₃ and InAs(001), with two interfaces", "formula": "Al32In48Sm32As40O108", "method": "A stack is periodic, with two abrupt interfaces on InAs(001), and has no native oxide, interlayer, hydrogen or fixed charge. Both of the channel's faces end in In. The insulator has just enough extra anions to take the electrons of the faces' cut bonds. The insulator was melted and quenched between the faces by the learned potential PET-MAD, with every mass set to 25 u, under restraints that keep the channel whole, its back bonds free of anions, the anions apart and the film unpolarised. Then r²SCAN relaxed it for up to about eight steps at one k-point, with the channel's inner planes held, and lined up the two sides by the potentials at their atoms. The insulator's edges are medians over 6 cells of the glass alone, which PET-MAD quenched and r²SCAN relaxed. They are from PBE0 with 1/ε∞ of exact exchange, in one snapshot of PET-MAD's zero-point and 300 K vibrations. The channel's edges are HSE06's at r²SCAN's lattice, with the valence edge raised as spin–orbit coupling raises r²SCAN's. The code is our DFT code, but for the channel's lattice and spin–orbit shift and the glass's ε∞, which are VASP's.", "check_against_measurements": {"summary": "This method failed its check, against internal photoemission from one group on 12 channels and photoemission from seven groups on silicon. Between channels, a change in the insulator's conduction edge over the channel's valence edge was 0.68 eV off (root mean square), where 0.5 was allowed and predicting no change gives 0.70. A change of insulator was 0.69 eV off for electrons, against 0.64, and 0.87 for holes, against 0.92. Without silica, both were about twice as far off as predicting no change. Against internal photoemission, the conduction edges of insulators other than silica lay 0.5 eV too low on silicon, on average, and 0.5 eV too high on germanium. Barriers for holes were 0.7 eV too high on average, and Al₂O₃'s and HfO₂'s on silicon 0.9 to 2.3 eV too high. Nine of the alloy channels weren't compared, SiGe among them. The channel's gap, which the barrier for electrons subtracts, is unchecked, as are the density, the permittivity and the bonds.", "properties": {}}, "known_limit": "Where our DFT code holds a lanthanide's 4f shell in the core, it uses pslibrary's PAW files with an added f projector. That projector was set by agreement with VASP, so a repeat in VASP isn't wholly independent.", "caveats": ["The potential feels no long-range field, and it sets where the ions near the interface end up, and so the interface's dipole. Melting eight pairs again in r²SCAN moved their mean barriers by up to 0.7 eV, and the standard errors leave that out.", "A stack has a gap if r²SCAN gives it over 0.3 eV at its one k-point. The others are averaged in, and the mean is unsound if they are the majority.", "The learned potential treated Sm as Y. DFT has Sm with its 4f shell in the core, so the edges leave out any 4f levels.", "By our own rule, a cell is partly crystallised if its cations' strongest Bragg peak is over half a perfect crystal's. Glassy ones have 0.15 to 0.4 of it, and some lie between.", "The hybrid's gaps of these glasses can miss those of real films by about 2 eV either way. Silica's is 9.9 eV against a measured 8.9 (Afanas'ev and Stesmans, 2000)."], "against_photoemission": "This very pair wasn't compared. In the check's Al₂O₃ on InAs, the insulator's conduction edge over the channel's valence edge is 0.26 eV above one group's measured value, and the barrier for holes is 0.80 eV above what follows from that group's gap of the insulator. This design may miss by another amount.", "this_stack": {"electron_barrier_ev": 3.662, "hole_barrier_ev": 2.33, "r2scan_gap_at_one_k_point_ev": 1.401}, "mean_of_all_stacks": {"electron_barrier_ev": 3.504, "hole_barrier_ev": 2.487, "percent_with_a_gap": 100.0}, "partly_crystallised": false, "strongest_bragg_peak_of_the_cations": 0.231, "mean_atom_of_the_channel_faces": {"bonds_to_insulator_anions": 2.25, "bonds_to_insulator_cations": 0.188, "bonds_along_the_face": 0.0, "share_with_under_four_bonds": 0.0}, "largest_force_left_ev_angstrom": 0.1, "quench_ps": 13.8, "structure_from_learned_potential": {"lattice_angstrom": [[12.219, 0.0, 0.0], [0.0, 12.219, 0.0], [0.0, 0.0, 32.68]], "sites_fractional": [["In", 0.9958, 0.9851, 0.4708], ["In", 0.2353, 0.2551, 0.4555], ["In", 0.9621, 0.4599, 0.4694], ["In", 0.2494, 0.742, 0.472], ["In", 0.5175, 0.0392, 0.468], ["In", 0.7534, 0.242, 0.464], ["In", 0.5259, 0.5371, 0.4746], ["In", 0.7558, 0.7554, 0.4549], ["As", 0.1166, 0.3932, 0.4182], ["As", 0.3779, 0.1308, 0.4182], ["As", 0.1304, 0.8712, 0.4251], ["As", 0.3813, 0.6282, 0.4234], ["As", 0.625, 0.3847, 0.4265], ["As", 0.8821, 0.1159, 0.4203], ["As", 0.6167, 0.8876, 0.4199], ["As", 0.8786, 0.612, 0.4198], ["In", 0.0005, 0.2491, 0.3739], ["In", 0.2506, 0.9977, 0.3745], ["In", 0.0038, 0.7493, 0.3752], ["In", 0.2572, 0.5089, 0.3735], ["In", 0.5057, 0.2584, 0.3742], ["In", 0.7511, 0.0013, 0.3732], ["In", 0.4994, 0.7528, 0.3741], ["In", 0.7466, 0.4968, 0.3732], ["As", 0.125, 0.125, 0.3271], ["As", 0.375, 0.375, 0.3271], ["As", 0.125, 0.625, 0.3271], ["As", 0.375, 0.875, 0.3271], ["As", 0.625, 0.125, 0.3271], ["As", 0.875, 0.375, 0.3271], ["As", 0.625, 0.625, 0.3271], ["As", 0.875, 0.875, 0.3271], ["In", 0.0, 0.0, 0.2804], ["In", 0.25, 0.25, 0.2804], ["In", 0.0, 0.5, 0.2804], ["In", 0.25, 0.75, 0.2804], ["In", 0.5, 0.0, 0.2804], ["In", 0.75, 0.25, 0.2804], ["In", 0.5, 0.5, 0.2804], ["In", 0.75, 0.75, 0.2804], ["As", 0.125, 0.375, 0.2337], ["As", 0.375, 0.125, 0.2337], ["As", 0.125, 0.875, 0.2337], ["As", 0.375, 0.625, 0.2337], ["As", 0.625, 0.375, 0.2337], ["As", 0.875, 0.125, 0.2337], ["As", 0.625, 0.875, 0.2337], ["As", 0.875, 0.625, 0.2337], ["In", 0.0, 0.25, 0.1869], ["In", 0.25, 0.0, 0.1869], ["In", 0.0, 0.75, 0.1869], ["In", 0.25, 0.5, 0.1869], ["In", 0.5, 0.25, 0.1869], ["In", 0.75, 0.0, 0.1869], ["In", 0.5, 0.75, 0.1869], ["In", 0.75, 0.5, 0.1869], ["As", 0.125, 0.125, 0.1402], ["As", 0.375, 0.375, 0.1402], ["As", 0.125, 0.625, 0.1402], ["As", 0.375, 0.875, 0.1402], ["As", 0.625, 0.125, 0.1402], ["As", 0.875, 0.375, 0.1402], ["As", 0.625, 0.625, 0.1402], ["As", 0.875, 0.875, 0.1402], ["In", 0.0115, 0.9895, 0.0927], ["In", 0.2494, 0.2515, 0.0939], ["In", 0.9864, 0.5136, 0.0923], ["In", 0.2396, 0.759, 0.0942], ["In", 0.5059, 0.994, 0.0961], ["In", 0.7505, 0.2524, 0.0922], ["In", 0.5103, 0.4894, 0.0927], ["In", 0.7626, 0.7406, 0.0935], ["As", 0.1224, 0.387, 0.0501], ["As", 0.386, 0.1257, 0.052], ["As", 0.1377, 0.8817, 0.0405], ["As", 0.3715, 0.6235, 0.0546], ["As", 0.6286, 0.368, 0.0388], ["As", 0.8832, 0.1209, 0.0486], ["As", 0.6232, 0.8575, 0.0508], ["As", 0.8712, 0.63, 0.037], ["In", 0.0246, 0.2421, 0.0064], ["In", 0.3221, 0.9817, 0.999], ["In", 0.0134, 0.7557, 0.9892], ["In", 0.2288, 0.5308, 0.0071], ["In", 0.4934, 0.2232, 0.9927], ["In", 0.7363, 0.0024, 0.0121], ["In", 0.4894, 0.7329, 0.0039], ["In", 0.7082, 0.5237, 0.9858], ["Sm", 0.0538, 0.9024, 0.7659], ["Al", 0.2996, 0.074, 0.7727], ["O", 0.6421, 0.3622, 0.838], ["Sm", 0.9938, 0.7097, 0.6322], ["Al", 0.7533, 0.6198, 0.6804], ["Sm", 0.4174, 0.3276, 0.56], ["Sm", 0.5584, 0.2, 0.6439], ["Al", 0.2736, 0.8824, 0.904], ["O", 0.5547, 0.0726, 0.8832], ["Al", 0.0772, 0.61, 0.5523], ["Sm", 0.5142, 0.9626, 0.8286], ["Al", 0.4852, 0.8333, 0.6896], ["Sm", 0.5113, 0.6543, 0.8558], ["O", 0.3794, 0.9608, 0.7844], ["O", 0.6541, 0.3838, 0.9318], ["O", 0.4378, 0.3692, 0.7986], ["Sm", 0.6833, 0.1753, 0.8444], ["O", 0.217, 0.8377, 0.726], ["Sm", 0.1746, 0.0562, 0.8531], ["O", 0.6986, 0.3351, 0.654], ["O", 0.6673, 0.5628, 0.8775], ["O", 0.147, 0.7692, 0.7995], ["Al", 0.9456, 0.1537, 0.7959], ["Sm", 0.7673, 0.772, 0.9093], ["Al", 0.1696, 0.0973, 0.9425], ["O", 0.208, 0.0215, 0.6555], ["Sm", 0.1501, 0.2927, 0.7972], ["O", 0.1525, 0.6591, 0.9743], ["Sm", 0.3239, 0.7764, 0.7795], ["Sm", 0.8422, 0.2124, 0.6255], ["O", 0.5958, 0.8136, 0.895], ["O", 0.1657, 0.0274, 0.7853], ["Al", 0.3341, 0.4708, 0.8035], ["O", 0.4054, 0.5916, 0.6407], ["O", 0.8744, 0.2812, 0.6957], ["Sm", 0.2951, 0.3521, 0.9073], ["Al", 0.7614, 0.3711, 0.7025], ["Al", 0.8076, 0.5458, 0.8907], ["Sm", 0.5726, 0.7918, 0.5358], ["O", 0.9744, 0.0978, 0.6372], ["O", 0.4312, 0.0948, 0.9531], ["O", 0.4284, 0.4892, 0.5247], ["O", 0.7627, 0.4438, 0.5824], ["O", 0.4302, 0.3226, 0.6804], ["O", 0.8426, 0.2462, 0.8138], ["O", 0.7294, 0.6596, 0.73], ["Al", 0.4059, 0.1156, 0.9004], ["O", 0.2559, 0.1642, 0.9057], ["Sm", 0.7525, 0.2495, 0.9523], ["Sm", 0.9787, 0.2045, 0.5372], ["Sm", 0.0999, 0.0003, 0.597], ["Sm", 0.2707, 0.6832, 0.6813], ["O", 0.5837, 0.899, 0.7195], ["O", 0.2535, 0.409, 0.7627], ["Sm", 0.4983, 0.271, 0.7411], ["Al", 0.217, 0.1292, 0.523], ["O", 0.6048, 0.5827, 0.7989], ["O", 0.1097, 0.159, 0.4862], ["O", 0.9531, 0.818, 0.9335], ["Al", 0.8795, 0.3858, 0.8259], ["Sm", 0.8973, 0.9964, 0.918], ["Sm", 0.6932, 0.0269, 0.7373], ["O", 0.0487, 0.0944, 0.9135], ["O", 0.9272, 0.8951, 0.6202], ["Sm", 0.8894, 0.8617, 0.5512], ["Sm", 0.6574, 0.0819, 0.5579], ["O", 0.368, 0.7851, 0.5215], ["O", 0.3611, 0.9823, 0.8782], ["O", 0.0469, 0.4274, 0.7313], ["O", 0.749, 0.9292, 0.9526], ["O", 0.2943, 0.9452, 0.584], ["O", 0.8067, 0.9746, 0.6891], ["O", 0.8581, 0.4146, 0.8792], ["Al", 0.6582, 0.4402, 0.6184], ["Al", 0.1886, 0.4772, 0.7231], ["Sm", 0.3397, 0.6206, 0.5584], ["O", 0.9372, 0.8176, 0.8075], ["Sm", 0.9853, 0.2706, 0.894], ["O", 0.4192, 0.3561, 0.9629], ["Al", 0.3898, 0.4377, 0.6471], ["O", 0.3144, 0.7476, 0.9102], ["Sm", 0.5933, 0.7325, 0.7603], ["Al", 0.6664, 0.4527, 0.7931], ["Al", 0.6058, 0.4328, 0.8841], ["O", 0.3009, 0.3599, 0.6121], ["O", 0.9807, 0.5463, 0.6023], ["O", 0.0436, 0.1664, 0.836], ["O", 0.8635, 0.6618, 0.8648], ["O", 0.3105, 0.5305, 0.947], ["O", 0.4992, 0.9635, 0.528], ["O", 0.429, 0.731, 0.7227], ["O", 0.0253, 0.2146, 0.7562], ["Sm", 0.835, 0.6668, 0.7919], ["O", 0.9664, 0.3278, 0.5885], ["O", 0.3289, 0.1632, 0.7322], ["Al", 0.0987, 0.6473, 0.7774], ["O", 0.6901, 0.082, 0.6253], ["O", 0.1186, 0.3833, 0.9045], ["Al", 0.4235, 0.2454, 0.8256], ["O", 0.5129, 0.6785, 0.5778], ["O", 0.5156, 0.414, 0.612], ["O", 0.0572, 0.5819, 0.8214], ["O", 0.1848, 0.6392, 0.5148], ["O", 0.4434, 0.8746, 0.975], ["O", 0.9755, 0.6483, 0.7471], ["O", 0.9007, 0.0201, 0.7848], ["Al", 0.2291, 0.6435, 0.9279], ["O", 0.5221, 0.1631, 0.8017], ["O", 0.1443, 0.1477, 0.5687], ["O", 0.1611, 0.1587, 0.989], ["O", 0.7285, 0.8154, 0.7923], ["O", 0.2763, 0.0087, 0.5053], ["Al", 0.1111, 0.4851, 0.8602], ["O", 0.6469, 0.1299, 0.4909], ["O", 0.1874, 0.5714, 0.588], ["O", 0.4301, 0.2499, 0.8783], ["O", 0.067, 0.5756, 0.6739], ["O", 0.3719, 0.8686, 0.6614], ["O", 0.3059, 0.2436, 0.5148], ["O", 0.8049, 0.1582, 0.8992], ["O", 0.8295, 0.9131, 0.8685], ["O", 0.8189, 0.721, 0.6517], ["O", 0.0327, 0.935, 0.6992], ["O", 0.2627, 0.4814, 0.6774], ["Sm", 0.5697, 0.9615, 0.936], ["O", 0.4703, 0.4844, 0.8939], ["Sm", 0.1224, 0.4381, 0.6275], ["O", 0.0097, 0.7363, 0.5639], ["O", 0.8374, 0.5003, 0.6931], ["O", 0.1525, 0.7946, 0.6467], ["Al", 0.3378, 0.9824, 0.6328], ["O", 0.5446, 0.5878, 0.972], ["O", 0.6296, 0.6731, 0.4908], ["O", 0.2265, 0.9634, 0.9465], ["O", 0.1342, 0.6063, 0.8911], ["O", 0.7086, 0.8794, 0.5689], ["O", 0.6621, 0.3815, 0.7437], ["O", 0.6058, 0.1595, 0.7102], ["O", 0.5419, 0.2076, 0.5745], ["Sm", 0.7256, 0.8793, 0.6402], ["Al", 0.0113, 0.2905, 0.7112], ["O", 0.8873, 0.3193, 0.493], ["O", 0.5748, 0.7755, 0.652], ["O", 0.6434, 0.1233, 0.9788], ["O", 0.3667, 0.607, 0.8121], ["O", 0.9815, 0.511, 0.5287], ["Al", 0.8168, 0.9175, 0.8141], ["O", 0.7995, 0.6012, 0.941], ["O", 0.9235, 0.2842, 0.9586], ["Al", 0.9027, 0.4544, 0.5734], ["O", 0.2032, 0.6131, 0.742], ["Al", 0.4548, 0.4914, 0.9484], ["O", 0.1152, 0.2904, 0.674], ["Al", 0.5351, 0.6499, 0.6296], ["Al", 0.1665, 0.9013, 0.6829], ["Sm", 0.2784, 0.2086, 0.6705], ["O", 0.8213, 0.1557, 0.5608], ["Al", 0.9339, 0.983, 0.6656], ["O", 0.8109, 0.4808, 0.7962], ["Al", 0.3552, 0.9275, 0.5361], ["O", 0.6938, 0.0215, 0.8083], ["O", 0.0238, 0.38, 0.8323], ["Sm", 0.039, 0.7457, 0.8612], ["O", 0.4894, 0.7905, 0.8132], ["O", 0.406, 0.1052, 0.6395], ["Al", 0.97, 0.5407, 0.7114], ["O", 0.2939, 0.178, 0.8151], ["O", 0.8647, 0.8593, 0.4853], ["O", 0.1526, 0.8884, 0.8733], ["O", 0.9975, 0.999, 0.5359], ["O", 0.6475, 0.5662, 0.6469], ["O", 0.2437, 0.4223, 0.8432]]}, "structure_after_r2scan": {"lattice_angstrom": [[12.219, 0.0, 0.0], [0.0, 12.219, 0.0], [0.0, 0.0, 32.68]], "sites_fractional": [["In", 0.9948, 0.9902, 0.4672], ["In", 0.2283, 0.25, 0.4511], ["In", 0.9577, 0.4665, 0.4684], ["In", 0.2454, 0.7427, 0.4698], ["In", 0.5109, 0.0406, 0.4641], ["In", 0.7497, 0.2445, 0.4623], ["In", 0.5236, 0.5351, 0.4716], ["In", 0.7523, 0.7547, 0.4512], ["As", 0.1126, 0.3959, 0.4176], ["As", 0.3731, 0.1298, 0.4143], ["As", 0.1269, 0.8706, 0.4231], ["As", 0.3785, 0.6291, 0.422], ["As", 0.6216, 0.3844, 0.4244], ["As", 0.878, 0.1187, 0.4186], ["As", 0.6117, 0.8873, 0.4183], ["As", 0.8779, 0.6137, 0.4175], ["In", 0.9993, 0.2496, 0.3738], ["In", 0.2469, 0.9941, 0.3733], ["In", 0.0032, 0.7498, 0.3742], ["In", 0.2563, 0.5078, 0.3734], ["In", 0.5054, 0.2575, 0.3732], ["In", 0.7494, 0.0003, 0.3732], ["In", 0.4976, 0.7511, 0.3733], ["In", 0.7457, 0.496, 0.3727], ["As", 0.125, 0.125, 0.3271], ["As", 0.375, 0.375, 0.3271], ["As", 0.125, 0.625, 0.3271], ["As", 0.375, 0.875, 0.3271], ["As", 0.625, 0.125, 0.3271], ["As", 0.875, 0.375, 0.3271], ["As", 0.625, 0.625, 0.3271], ["As", 0.875, 0.875, 0.3271], ["In", 0.0, 0.0, 0.2804], ["In", 0.25, 0.25, 0.2804], ["In", 0.0, 0.5, 0.2804], ["In", 0.25, 0.75, 0.2804], ["In", 0.5, 0.0, 0.2804], ["In", 0.75, 0.25, 0.2804], ["In", 0.5, 0.5, 0.2804], ["In", 0.75, 0.75, 0.2804], ["As", 0.125, 0.375, 0.2337], ["As", 0.375, 0.125, 0.2337], ["As", 0.125, 0.875, 0.2337], ["As", 0.375, 0.625, 0.2337], ["As", 0.625, 0.375, 0.2337], ["As", 0.875, 0.125, 0.2337], ["As", 0.625, 0.875, 0.2337], ["As", 0.875, 0.625, 0.2337], ["In", 0.0, 0.25, 0.1869], ["In", 0.25, 0.0, 0.1869], ["In", 0.0, 0.75, 0.1869], ["In", 0.25, 0.5, 0.1869], ["In", 0.5, 0.25, 0.1869], ["In", 0.75, 0.0, 0.1869], ["In", 0.5, 0.75, 0.1869], ["In", 0.75, 0.5, 0.1869], ["As", 0.125, 0.125, 0.1402], ["As", 0.375, 0.375, 0.1402], ["As", 0.125, 0.625, 0.1402], ["As", 0.375, 0.875, 0.1402], ["As", 0.625, 0.125, 0.1402], ["As", 0.875, 0.375, 0.1402], ["As", 0.625, 0.625, 0.1402], ["As", 0.875, 0.875, 0.1402], ["In", 0.0108, 0.9894, 0.0932], ["In", 0.2484, 0.2523, 0.0946], ["In", 0.9866, 0.5129, 0.0925], ["In", 0.2383, 0.7594, 0.0945], ["In", 0.5053, 0.9943, 0.0966], ["In", 0.7492, 0.2535, 0.0923], ["In", 0.5099, 0.4894, 0.0933], ["In", 0.7639, 0.7386, 0.0935], ["As", 0.1225, 0.3856, 0.0509], ["As", 0.3812, 0.1239, 0.0548], ["As", 0.1301, 0.8765, 0.0409], ["As", 0.3676, 0.6202, 0.0566], ["As", 0.6252, 0.3686, 0.0401], ["As", 0.8818, 0.12, 0.0497], ["As", 0.6196, 0.8539, 0.0526], ["As", 0.868, 0.6229, 0.0373], ["In", 0.0248, 0.2397, 0.0076], ["In", 0.306, 0.982, 0.0033], ["In", 0.0058, 0.746, 0.9894], ["In", 0.2257, 0.5307, 0.0081], ["In", 0.4859, 0.2226, 0.9963], ["In", 0.7332, 0.9995, 0.0152], ["In", 0.4818, 0.7333, 0.0066], ["In", 0.7035, 0.5204, 0.9852], ["Sm", 0.04, 0.9069, 0.7626], ["Al", 0.2977, 0.0759, 0.7727], ["O", 0.6362, 0.3745, 0.8396], ["Sm", 0.9811, 0.7177, 0.63], ["Al", 0.7445, 0.6235, 0.6788], ["Sm", 0.4061, 0.3255, 0.555], ["Sm", 0.5482, 0.2114, 0.6418], ["Al", 0.2751, 0.8808, 0.9069], ["O", 0.5506, 0.0776, 0.8878], ["Al", 0.068, 0.6211, 0.5479], ["Sm", 0.5168, 0.9607, 0.8315], ["Al", 0.4728, 0.8369, 0.686], ["Sm", 0.4967, 0.6611, 0.8594], ["O", 0.3793, 0.9645, 0.7834], ["O", 0.651, 0.391, 0.9342], ["O", 0.433, 0.3737, 0.8018], ["Sm", 0.6763, 0.1846, 0.8485], ["O", 0.2015, 0.839, 0.7229], ["Sm", 0.1734, 0.0529, 0.8538], ["O", 0.6909, 0.3475, 0.6539], ["O", 0.6616, 0.5722, 0.8832], ["O", 0.1326, 0.772, 0.7988], ["Al", 0.9357, 0.1568, 0.7958], ["Sm", 0.7546, 0.7687, 0.9105], ["Al", 0.1701, 0.0982, 0.9437], ["O", 0.2013, 0.0302, 0.6526], ["Sm", 0.1494, 0.2877, 0.7948], ["O", 0.1497, 0.6585, 0.9752], ["Sm", 0.3111, 0.7805, 0.7784], ["Sm", 0.8322, 0.2182, 0.6241], ["O", 0.5814, 0.8202, 0.8942], ["O", 0.1631, 0.0303, 0.7838], ["Al", 0.3279, 0.4726, 0.8027], ["O", 0.3931, 0.5935, 0.6365], ["O", 0.8604, 0.2868, 0.6974], ["Sm", 0.293, 0.3573, 0.9082], ["Al", 0.7516, 0.3804, 0.7025], ["Al", 0.804, 0.546, 0.8924], ["Sm", 0.5632, 0.7886, 0.5311], ["O", 0.9698, 0.1031, 0.6328], ["O", 0.4227, 0.1, 0.9562], ["O", 0.4218, 0.4866, 0.5192], ["O", 0.7489, 0.4439, 0.5789], ["O", 0.4156, 0.3297, 0.6777], ["O", 0.838, 0.2506, 0.8156], ["O", 0.72, 0.6618, 0.7284], ["Al", 0.4039, 0.1187, 0.9027], ["O", 0.2552, 0.1663, 0.9073], ["Sm", 0.7479, 0.2508, 0.958], ["Sm", 0.9739, 0.207, 0.5345], ["Sm", 0.0931, 0.989, 0.5932], ["Sm", 0.2528, 0.6855, 0.6773], ["O", 0.5819, 0.9028, 0.7109], ["O", 0.2564, 0.4097, 0.7599], ["Sm", 0.4849, 0.2826, 0.7404], ["Al", 0.2076, 0.1202, 0.5182], ["O", 0.609, 0.5898, 0.8014], ["O", 0.1034, 0.1515, 0.4804], ["O", 0.9505, 0.8114, 0.9345], ["Al", 0.8772, 0.3897, 0.8255], ["Sm", 0.8955, 0.9933, 0.9212], ["Sm", 0.6868, 0.0342, 0.7386], ["O", 0.0491, 0.0956, 0.9153], ["O", 0.9123, 0.903, 0.6176], ["Sm", 0.8718, 0.8685, 0.5473], ["Sm", 0.6478, 0.0803, 0.5545], ["O", 0.3599, 0.7826, 0.5196], ["O", 0.3618, 0.9817, 0.8822], ["O", 0.0404, 0.4332, 0.7306], ["O", 0.744, 0.924, 0.9568], ["O", 0.2946, 0.9456, 0.5815], ["O", 0.8033, 0.9903, 0.6885], ["O", 0.8508, 0.4168, 0.8786], ["Al", 0.6484, 0.4458, 0.6166], ["Al", 0.1837, 0.4792, 0.7226], ["Sm", 0.3305, 0.6146, 0.5574], ["O", 0.923, 0.824, 0.8078], ["Sm", 0.9779, 0.2695, 0.8939], ["O", 0.4167, 0.3598, 0.968], ["Al", 0.3773, 0.4421, 0.6437], ["O", 0.3179, 0.7452, 0.9121], ["Sm", 0.5782, 0.7337, 0.7584], ["Al", 0.6623, 0.4572, 0.7937], ["Al", 0.6014, 0.4405, 0.8863], ["O", 0.288, 0.3771, 0.6062], ["O", 0.9559, 0.5505, 0.6031], ["O", 0.0346, 0.161, 0.8355], ["O", 0.8559, 0.6603, 0.8654], ["O", 0.309, 0.5332, 0.9497], ["O", 0.4859, 0.9665, 0.5225], ["O", 0.4167, 0.7358, 0.7192], ["O", 0.0124, 0.2167, 0.7553], ["Sm", 0.8199, 0.6712, 0.7917], ["O", 0.9575, 0.3354, 0.586], ["O", 0.3146, 0.1697, 0.7329], ["Al", 0.089, 0.6478, 0.7772], ["O", 0.6832, 0.0883, 0.6235], ["O", 0.1132, 0.3877, 0.9046], ["Al", 0.4228, 0.2473, 0.8268], ["O", 0.5092, 0.6686, 0.574], ["O", 0.5068, 0.4152, 0.6108], ["O", 0.0515, 0.5816, 0.8216], ["O", 0.1746, 0.6376, 0.5104], ["O", 0.4273, 0.8739, 0.9797], ["O", 0.9674, 0.653, 0.7471], ["O", 0.888, 0.0257, 0.7837], ["Al", 0.2276, 0.6434, 0.9287], ["O", 0.521, 0.168, 0.8021], ["O", 0.142, 0.1446, 0.5646], ["O", 0.1605, 0.1519, 0.9917], ["O", 0.712, 0.8311, 0.7907], ["O", 0.256, 0.9938, 0.5021], ["Al", 0.1076, 0.4852, 0.8596], ["O", 0.6395, 0.1326, 0.4858], ["O", 0.1661, 0.5903, 0.5877], ["O", 0.4315, 0.2507, 0.8795], ["O", 0.0601, 0.5874, 0.6736], ["O", 0.3574, 0.8818, 0.6617], ["O", 0.299, 0.2312, 0.5091], ["O", 0.8016, 0.1592, 0.904], ["O", 0.8223, 0.9124, 0.8699], ["O", 0.8051, 0.7293, 0.652], ["O", 0.0262, 0.9425, 0.6944], ["O", 0.2516, 0.4821, 0.6757], ["Sm", 0.5592, 0.9631, 0.941], ["O", 0.4645, 0.4832, 0.8972], ["Sm", 0.1044, 0.4426, 0.6248], ["O", 0.9998, 0.7446, 0.5597], ["O", 0.8316, 0.5068, 0.6921], ["O", 0.1439, 0.8113, 0.6407], ["Al", 0.3305, 0.9906, 0.6299], ["O", 0.542, 0.5909, 0.9741], ["O", 0.6311, 0.6668, 0.4866], ["O", 0.2224, 0.9629, 0.9481], ["O", 0.1364, 0.6053, 0.8911], ["O", 0.6904, 0.8836, 0.5671], ["O", 0.6529, 0.3922, 0.7436], ["O", 0.596, 0.1678, 0.7096], ["O", 0.5363, 0.2119, 0.5708], ["Sm", 0.7072, 0.8895, 0.6416], ["Al", 0.9969, 0.2969, 0.7116], ["O", 0.8801, 0.3275, 0.4903], ["O", 0.5532, 0.7775, 0.647], ["O", 0.6362, 0.1196, 0.9849], ["O", 0.3596, 0.6082, 0.8108], ["O", 0.9724, 0.5183, 0.5279], ["Al", 0.8072, 0.9246, 0.8151], ["O", 0.8038, 0.5965, 0.9435], ["O", 0.923, 0.2887, 0.962], ["Al", 0.889, 0.4599, 0.5712], ["O", 0.1942, 0.6137, 0.7424], ["Al", 0.4528, 0.4925, 0.9517], ["O", 0.0952, 0.2947, 0.673], ["Al", 0.5245, 0.6495, 0.6264], ["Al", 0.1617, 0.9099, 0.6797], ["Sm", 0.2614, 0.2126, 0.6696], ["O", 0.8134, 0.1567, 0.5569], ["Al", 0.9259, 0.9918, 0.6621], ["O", 0.8072, 0.4797, 0.7949], ["Al", 0.3463, 0.9255, 0.5328], ["O", 0.692, 0.0297, 0.8127], ["O", 0.0204, 0.3795, 0.8318], ["Sm", 0.0314, 0.7465, 0.8622], ["O", 0.4771, 0.7906, 0.8137], ["O", 0.395, 0.1143, 0.6352], ["Al", 0.9639, 0.5477, 0.7107], ["O", 0.2961, 0.176, 0.8164], ["O", 0.8575, 0.8649, 0.4793], ["O", 0.1563, 0.8822, 0.8756], ["O", 0.9889, 0.0031, 0.5315], ["O", 0.6383, 0.5709, 0.6453], ["O", 0.2375, 0.424, 0.8417]]}, "definitions": "The barrier for holes is the channel's valence edge less the insulator's, and that for electrons is the insulator's conduction edge less the channel's. By our own rule, the glass's valence edge passes over one filled level for every 20 anions, which in oxides usually puts it 0.2 to 0.7 eV under the highest, and with nitrogen can put it further. Its conduction edge passes over up to as many empty levels that are spread over fewer than ten atoms.", "run_times": ["r²SCAN and HSE06 on the channel's crystal in our DFT code (8 atoms): 52 s on 16 vCPUs (AMD EPYC).", "melt, quench and vibrations of the glass with PET-MAD, 6 runs (105 atoms): 2,243 to 2,611 s each on 4 vCPUs (AMD EPYC).", "r²SCAN relaxation of the glass in our DFT code, 6 runs (105 atoms): 200 to 678 s each on 16 vCPUs (AMD EPYC, Intel Xeon).", "levels of the glass in our DFT code, once with HSE06 and twice with dielectric-dependent PBE0, 6 runs (105 atoms): 163 to 250 s each on 16 vCPUs (AMD EPYC).", "melt and quench of the insulator on the channel with PET-MAD, 10 runs (260 atoms): 699 to 1,397 s each on 16 vCPUs (AMD EPYC, Intel Xeon).", "r²SCAN relaxation of the stack in our DFT code, 10 runs (260 atoms): 432 to 1,750 s each on 16 vCPUs (AMD EPYC, Intel Xeon)."]}